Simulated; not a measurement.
{"formula": "Ca6Se5", "space_group": "C2/m", "property": "electric field gradients and quadrupole couplings", "method": {"name": "r²SCAN+rVV10", "program": "dft", "known_error": "In our tests on 74 crystals, 83 quadrupole couplings of various elements lay typically 10% from the measured ones, and within 25% four times in five, though small ones can be far off."}, "notes": ["The gradients are for atoms at rest. Vzz is the tensor's principal value of largest size. A coupling is the size of eQVzz/h, for the isotope's tabulated quadrupole moment Q (Stone, IAEA, INDC(NDS)-0833, 2021). A site's number counts its element's sites in the structure's order."], "caution": "Some of these results are doubtful; see the notes after them.", "values": {"sites": {"Ca1": {"Vzz_1e21_V_per_m2": 0.99, "asymmetry": 0.02, "Vzz_axis": "towards a neighbouring Se", "isotope": "43Ca", "quadrupole_coupling_size_MHz": 0.981, "highest_NQR_line_MHz": 0.21}, "Ca2": {"Vzz_1e21_V_per_m2": 0.98, "asymmetry": 0.01, "Vzz_axis": "towards a neighbouring Se", "isotope": "43Ca", "quadrupole_coupling_size_MHz": 0.969, "highest_NQR_line_MHz": 0.208}, "Se1": {"Vzz_1e21_V_per_m2": -1.57, "asymmetry": 0.88}, "Se2": {"Vzz_1e21_V_per_m2": -1.08, "asymmetry": 0.86}, "Se3": {"Vzz_1e21_V_per_m2": -1.5, "asymmetry": 0.01}}}, "structure": {"cell": {"a": 7.194, "b": 12.459, "c": 7.195, "beta": 109.5}, "sites": [["Ca", "4i", 0.2534, 0, 0.7481], ["Ca", "8j", 0.2471, 0.3355, 0.7477], ["Se", "2a", 0, 0, 0], ["Se", "4g", 0, 0.3324, 0], ["Se", "4h", 0, 0.1666, 0.5]], "relaxed_in": "r²SCAN+rVV10", "starting_structure": "a calculated one from the Alexandria database"}, "ground_state": {"method": "r²SCAN+rVV10", "program": "dft", "energy_above_hull_meV_per_atom": 50, "magnetic_order": "none"}, "notes_on_the_results": {"notes": ["Where the asymmetry is near 1, Vzz's sign and axis say little.", "The remaining notes are on the crystal's structure and ground state.", "At its size, the gap in r²SCAN+rVV10 is typically 20 to 40% too narrow, by our tests, and can be under half the real one."]}, "run_times": {"this_property": ["r²SCAN+rVV10 single point with electric field gradients (11 atoms, 135 k-points): 12 s on 16 vCPUs (AMD EPYC)."]}}